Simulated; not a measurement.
{"formula": "NiCu2Au", "space_group": "I4/mmm", "property": "orbital make-up of the electronic states", "method": {"name": "r²SCAN, with Löwdin's projections of the states", "program": "our DFT code", "known_error": "In our tests on 61 crystals, our DFT code and VASP agreed within 0.05 eV on a centre and 1 point on a share nine times in ten, but another choice of orbitals often changes a share by 10 to 60% of itself, and typically moves a centre by 0.1 eV, or by 0.3 for an early metal's d and 0.7 for a metal's p."}, "notes": ["Our DFT code projects the states on free atoms' orbitals, made orthogonal by Löwdin's method, and our own script averages over energy, so counts and shares are approximate.", "A shell's centre is the mean energy of the middle 80% of its filled states, over all its element's atoms, and its marks are the means around their 10% and 90% points. Its count includes its share of the bonds, so a formally empty shell has one too.", "Energies are from the Fermi level, and states are counted down to −12 eV. A shell may have gaps between its marks, so its centre is a mean and needn't be a level. Weight in a distant band can pull a mark far out, and the centre too.", "Densities of states are of both spins, and are converged to about 5%, except beside narrow peaks and in dips. Those at the Fermi level are averaged over about 0.1 eV, so beside a steep edge they take in its tail.", "The rest of the states lies in shells that aren't named, such as most elements' outer s, or in no orbital, as between the atoms. Most metals' empty p shells aren't projected on, so their neighbours' counts and shares take in part of that weight.", "These states are calculated without spin–orbit coupling, which would split Au 5d."], "values": {"filled_shells": {"Ni 3d": {"electrons_per_atom": 9.0, "centre_eV": -1.08, "lower_mark_eV": -3.2, "upper_mark_eV": -0.4}, "Cu 3d": {"electrons_per_atom": 9.8, "centre_eV": -2.57, "lower_mark_eV": -4.3, "upper_mark_eV": -1.3}, "Au 5d": {"electrons_per_atom": 9.7, "centre_eV": -5.07, "lower_mark_eV": -6.2, "upper_mark_eV": -2.0}}, "states_at_the_fermi_level_per_eV_per_atom": 0.48, "mean_states_per_eV_per_atom_in_ranges_from_the_fermi_level": {"−1.5 to 0 eV": 1.58, "−0.3 to 0 eV": 0.65, "0 to 0.3 eV": 0.36, "0 to 1.5 eV": 0.29}, "shares_at_the_fermi_level_percent": {"Ni 3d": 51, "Cu 3d": 15, "Au 5d": 6, "the rest": 28}, "states_at_the_fermi_level_per_eV_per_atom_of_its_element": {"Ni 3d": 0.98, "Cu 3d": 0.14, "Au 5d": 0.12}}, "structure": {"cell": {"a": 3.736, "c": 7.28}, "sites": [["Ni", "2a", 0, 0, 0], ["Cu", "4d", 0, 0.5, 0.25], ["Au", "2b", 0, 0, 0.5]], "relaxed_in": "r²SCAN", "starting_structure": "a calculated one from the Alexandria database"}, "ground_state": {"method": "r²SCAN", "program": "our DFT code", "energy_above_hull_meV_per_atom": 55, "magnetic_order": "none"}, "notes_on_the_results": {"notes": ["Within 1.5 eV of the Fermi level the density of states, per eV and atom and averaged over about 0.1 eV, is highest (3.55) at −0.55 eV. It stays above half of that from −0.97 to −0.38 eV. Within 1.5 eV of the Fermi level it is lowest (0.25) at +0.95 eV."]}, "run_times": {"this_property": ["Our DFT code, r²SCAN single point with density of states (4 atoms, 11×11×11 k-mesh, 20×20×20 k-mesh for the density of states): 29 s on 4 vCPUs (AMD EPYC)."]}}